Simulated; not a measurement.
{"formula": "CuGeO3", "space_group": "Pmma", "property": "relaxed structure and ground state", "method": {"name": "RPBE", "program": "dft", "in_general": "The crystal is relaxed with density functional theory in a plane-wave PAW code, using RPBE, a GGA functional, with spin. DFT starts from a learned potential's guess (PET-MAD or PET-OMat) where that lies near the starting structure, and from the starting structure too where the guess goes far. A few collinear magnetic orders are tried wherever a moment survives, and the relaxation keeps the starting symmetry unless such an order lowers it. All this is at 0 K, for perfectly ordered crystals, without zero-point energy, spin–orbit coupling, a Hubbard U or long-range dispersion forces."}, "caution": "Some of these results are doubtful; see the notes after them.", "structure": {"cell": {"a": 10.062, "b": 3.008, "c": 6.015}, "sites": [["Cu", "2a", 0, 0, 0], ["Ge", "2f", 0.25, 0.5, 0.2841], ["O", "2e", 0.25, 0, 0.4501], ["O", "4j", 0.1025, 0.5, 0.1183]], "relaxed_in": "RPBE", "starting_structure": "a measured one from the Crystallography Open Database", "before_relaxation": {"space_group": "Pmma", "cell": {"a": 8.47, "b": 2.941, "c": 4.81}, "sites": [["Cu", "2a", 0, 0, 0], ["Ge", "2f", 0.25, 0.5, 0.4257], ["O", "2e", 0.25, 0, 0.63], ["O", "4j", 0.0838, 0.5, 0.2187]]}}, "values": {"volume_Å3_per_atom": 18.2, "density_g_per_cm3": 3.36, "formation_energy_eV_per_atom": -1.074, "band_gap_eV": 0.82, "least_direct_gap_eV": 1.09, "magnetic_order": "antiferromagnetic", "net_spin_moment_μB_per_formula_unit": 0.0, "largest_atomic_spin_moment_μB": 0.56}, "measured": ["Measured at an unlisted temperature: a = 8.470 Å, b = 2.941 Å and c = 4.810 Å (Monatshefte für Chemie 98, 1352, 1967; COD 1539510). The relaxed volume is 51.9% larger. In the measured cell, the relaxed fractional coordinates put the farthest atom 0.86 Å from its measured place. One Ge atom's 4 nearest O in the measured crystal lie at a mean of 1.75 Å, and in the relaxed one the same atoms lie at a mean of 1.80 Å. Either the calculation or the measurement may be at fault, since published coordinates are often much less sure than the cell."], "notes_on_the_results": {"notes": ["Relaxed CuGeO₃: space group Pmma, 10 atoms in the primitive cell, 18.20 Å³ per atom, 3.36 g/cm³", "Neighbours: Cu has 4 O at 1.96 Å [CuO₄ square, angles 80 to 100°]. Ge has 4 O (2 at 1.79 and 2 at 1.81 Å) [GeO₄ tetrahedron]. O1 has 2 Ge at 1.81 Å (113° apart). O2 has 1 Ge at 1.79 Å and 2 Cu at 1.96 Å. The shortest Cu–Cu distance is 3.01 Å, Ge–Ge 3.01 Å and Cu–Ge 3.39 Å.", "The strongest bonds, judged by their lengths, form layers, and the shortest contact between those is Cu–O at 4.16 Å.", "DFT ends in this structure from a learned potential's guess, which lay near the starting structure.", "Formation energy: −1.074 eV per atom, from fcc Cu (space group Fm-3m), Ge (space group Fd-3m) and O₂ molecules.", "Magnetism: antiferromagnetic, with no net moment. Spins are opposed in all of the Cu–Cu pairs at 3.01 Å. The spins form alternating (210) layers, 2.6 Å apart. The moments within atomic spheres, whose radii are about 0.4 of each atom's shortest bond and so grow with it, are Cu ±0.56 μB.", "This is the lowest state found from 19 collinear starts. On the structure relaxed from parallel spins, rougher runs with fewer k-points give the states these energies in meV per Cu, by the share of Cu–Cu pairs that are opposed: all at 3.00 Å, all at 4.87 Å and all at 6.02 Å, −80; this order (all at 3.00 Å, all at 4.87 Å and none at 6.02 Å), −80; all at 3.00 Å, half at 4.87 Å and none at 6.02 Å, −77; all at 3.00 Å, half at 4.87 Å and all at 6.02 Å, −77; parallel, 0. With each relaxed and with the full k-points, this state lies 87 meV per Cu below parallel spins. The list leaves out further states, from −73 up. In the list, the state at 0 is a metal.", "Band gap (RPBE): 0.82 eV, indirect. The least direct gap is 1.09 eV. That is in the zone of the magnetic cell, which is twice as large as the crystal's primitive cell and folds its bands."], "on_the_method": {"caveats": ["Its layers, chains or molecules are all but unbound in this functional, so its volume probably depends on where the relaxation stopped."]}}, "run_times": {"this_calculation": ["RPBE single point, 28 runs: from 6 s (10 atoms, 120 k-points, light settings) to 2.5 min (20 atoms, 56 k-points, spin-polarised, light settings) on 4 vCPUs (Intel Xeon), summing to 22 min.", "RPBE single point (40 atoms, 32 k-points, spin-polarised, light settings): 17 s on 16 vCPUs (AMD EPYC).", "RPBE relaxation (10 atoms, 150 k-points, spin-polarised, 31 steps): 9.1 min on 4 vCPUs (Intel Xeon).", "RPBE relaxation, 6 runs (spin-polarised): from 20 s (10 atoms, 216 k-points, 2 steps) to 4.7 min (20 atoms, 75 k-points, 18 steps) on 16 vCPUs, summing to 9.3 min.", "RPBE single point with band energies, 3 runs (20 atoms, 144 k-points, spin-polarised): from 15 s (bands at 20 k-points) to 22 s (bands at 93 k-points) on 16 vCPUs (AMD EPYC), summing to 56 s.", "Together these used 4.9 vCPU-hours."]}}